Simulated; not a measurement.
{"film": "amorphous In–Ga–Zn oxide (In:Ga:Zn = 5:1:3)", "defect": "two added H, from a split H₂", "method": "Plane-wave PAW DFT in VASP 6.6.1, with the potentials In_d, Ga_d_GW, Zn, O and H, at 450 eV, in a periodic amorphous cell of about 72 metal atoms, made self-consistent at the one k-point (¼, ¼, ¼). Each run begins with a rough one in PBEsol, which in a charged cell gives a BRMIX warning, as it starts from neutral atoms. Every run is a single point at a structure that r²SCAN relaxed in our DFT code, in a cell that a learned potential had quenched. A defect's structure is a minimum from a search about one site. It needn't be the lowest there, nor its charge the stable one. The cell has one defect for about 100 O, and a uniform background cancels any charge. Its O are matched to the perfect film's by the least movement, which also names any vacant site, and a distance from the defect is from the nearest of that site and its H. r²SCAN and LAK are meta-GGAs, and HSE06 is a screened hybrid. A quadrupole coupling, as NMR sees it, is C_Q = eQV_zz/h, where V_zz is the largest principal value in size of the electric field gradient at the nucleus, with the atoms at rest and no spin. η is that tensor's asymmetry, from 0 to 1, and near 1 the sign of C_Q means little. Q is 2.85783 for ²H, −25.58 for ¹⁷O, 772 for ¹¹⁵In, 107 for ⁷¹Ga and 122 for ⁶⁷Zn, in mb (Pyykkö, Mol. Phys. 116, 1328, 2018), the last good to 8%. The cores are frozen, so their polarisation is left out. The atoms described are any H, any hydroxyl's O, the nearest metal to any H on metal and, where electrons are trapped, the nearby metal or pair of metals whose spheres gain most s electrons in r²SCAN. Beside an H, those must also match the metals that hold the electrons in our DFT code. If that leaves no O or no metal, the most changed one is added, which is that within 4 Å whose 1s level the defect moves most, up or down. In, Ga and Zn count as bonded to O within 2.65, 2.35 and 2.5 Å, and to H within 2.45, 2.2 and 2.25, and H to O within 1.3.", "film's_making": "The film is modelled by 6 cubic, periodic and stoichiometric cells of 168 atoms, with no surface and no hydrogen of their own. A learned potential cooled each from a melt, at 10 K/ps from 1,900 to 700 K, at no pressure. 2 more of this film's cells were dropped for beginning to crystallise. r²SCAN relaxed the cells to zero pressure, though a cube keeps a shear stress of about 1 GPa, and aged them: it put a vacancy (neutral, and +2) or a proton at each O, or a hydride beside each metal atom, relaxed, undid that and relaxed again, and kept any form that was over 0.04 eV lower with no O–O or metal–metal bond. A wider search can still find lower ones. A sputtered or ALD film isn't made so, and its structure may differ.", "known_errors": "Against PySCF's r²SCAN with all electrons in 11 small molecules, the gradients at In, Ga and Zn were on average 10 to 12% too small with the usual potentials, and 2 to 4% with semicore ones, which free the next s and p shells. With either they were about 4% too small at O, and 3% too large at H. In four cells of amorphous InGaZnO₄, semicore potentials raised In's by 10%, Ga's by 9% and Zn's by 4%. No value here is corrected for that. In five defects' cells with the usual potentials, a cutoff of 600 eV or four k-points moved an element's in r²SCAN by under 1% on average. No larger cell was tried, and no second code has repeated a film.", "lab_check": "Against seven measured couplings of Zn, Ga and O in crystalline oxides and hydroxides, r²SCAN's median miss was 20%, which misses our bar of 15%, LAK's 20% and HSE06's 18%. r²SCAN's were 20 to 26% too small at three Ga, 43% at the one Zn, and up to 17% too large at three O. With semicore potentials, which we tried afterwards, its median miss was 18%. We found none at In or H, or in a film.", "series": "Quadrupole couplings: split H₂ molecules in amorphous In–Ga–Zn oxide (In:Ga:Zn = 5:1:3)", "cell": {"name": "cell 6, site 152", "atoms_with_no_defect": "In40 Ga8 Zn24 O96", "side_Å": 12.89, "film's_density_g/cm³": 6.31}, "charge": "0", "hydrogen_is": "one H on metal and a hydroxyl", "atoms_within_4_Å_of_the_defect_or_described_below,_by_their_numbers_in_this_cell,_xyz_in_Å": "H 168: 0.00 0.00 0.00; H 169: 0.58 -0.78 -1.25; O 137: -0.76 0.47 0.42; Zn 63: -0.06 0.02 -2.64; Zn 51: 0.83 -2.52 -0.25; O 152: 0.96 -1.46 1.49; In 0: -2.21 -1.10 -0.49; In 16: -0.80 -0.32 2.46; In 4: 0.11 2.60 -0.28; O 86: 1.72 -0.21 -3.70; O 133: -1.06 -2.92 -0.63; O 118: 2.04 -3.11 -1.69; O 135: 1.97 1.87 0.62; In 17: 2.95 -1.65 -2.72; O 123: -0.88 -1.91 -3.51; In 3: 2.38 0.19 1.77; O 164: 0.51 2.04 -2.28; O 91: -2.29 0.26 -2.03; In 36: 2.49 1.55 -2.87; O 139: 3.85 0.06 -1.89; O 160: -2.77 -1.32 1.55; O 88: 0.87 0.70 3.34; O 79: -0.92 3.07 1.47; Ga 42: -2.53 2.25 1.67; Zn 59: 0.60 -1.80 -4.89; In 27: -1.19 -3.87 -2.58; O 109: -1.06 0.95 -4.22; Zn 50: -3.04 2.00 -1.42; O 146: -3.62 1.51 0.45", "nuclei": [{"nucleus": "²H of atom 168", "is": "a hydroxyl's H", "neighbours_(and_how_many_O_each_metal_has)": "nearest O at 0.985 and 2.30 Å; its O has In at 2.19 Å (6 O), In at 2.32 Å (5 O), In at 2.41 Å (6 O); H at 1.59 Å", "C_Q_MHz": {"r²SCAN": 0.239, "LAK": 0.236, "HSE06": 0.241}, "η": {"r²SCAN": 0.04, "LAK": 0.04, "HSE06": 0.04}}, {"nucleus": "²H of atom 169", "is": "an H on metal", "neighbours_(and_how_many_O_each_metal_has)": "Zn at 1.73 Å (5 O), Zn at 2.03 Å (4 O); nearest O at 2.48 and 2.75 Å; H at 1.59 Å", "C_Q_MHz": {"r²SCAN": 0.036, "LAK": 0.038, "HSE06": 0.039}, "η": {"r²SCAN": 0.4, "LAK": 0.39, "HSE06": 0.38}}, {"nucleus": "¹⁷O of atom 137", "is": "a hydroxyl's O", "neighbours_(and_how_many_O_each_metal_has)": "In at 2.19 Å (6 O), In at 2.32 Å (5 O), In at 2.41 Å (6 O); H at 0.985 Å", "from_the_defect_Å": 0.98, "in_the_perfect_film": "In at 2.13 Å (6 O), Ga at 2.20 Å (5 O), In at 2.20 Å (5 O), In at 2.29 Å (6 O)", "moved_from_there_Å": 0.33, "in_the_perfect_film_in_r²SCAN": {"C_Q_MHz": 3.06, "η": 0.62}, "C_Q_MHz": {"r²SCAN": -4.88, "LAK": -5.2, "HSE06": -4.81}, "η": {"r²SCAN": 0.38, "LAK": 0.34, "HSE06": 0.41}}, {"nucleus": "⁶⁷Zn of atom 63", "is": "the nearest metal to an H on metal", "neighbours": "O at 2.08, 2.09, 2.13, 2.27 and 2.33 Å; H at 1.73 Å; nearest metal In at 2.88 Å", "from_the_defect_Å": 1.73, "in_the_perfect_film": "O at 1.97, 2.01, 2.04, 2.06 and 2.27 Å; nearest metal In at 2.77 Å", "moved_from_there_Å": 0.3, "in_the_perfect_film_in_r²SCAN": {"C_Q_MHz": 18.2, "η": 0.94}, "C_Q_MHz": {"r²SCAN": -12.2, "LAK": -13.0, "HSE06": -13.0}, "η": {"r²SCAN": 0.29, "LAK": 0.28, "HSE06": 0.29}}], "other_atoms_within_4_Å": {"columns": "the atom (and its neighbours), its distance from the defect in Å, C_Q in MHz in the perfect film in r²SCAN, the same here in r²SCAN, LAK and HSE06, and η here in r²SCAN", "rows": ["Zn 51 (4 O and 1 H, was 4 O) 2.03 20.2 14.6 14.7 14.6 0.75", "O 152 (In3Zn) 2.30 2.97 3.07 2.98 3.13 0.54", "In 0 (5 O) 2.51 291 224 220 233 0.90", "In 16 (6 O) 2.61 -198 163 159 171 0.92", "In 4 (6 O) 2.62 -139 -189 -189 -198 0.93", "O 86 (In2Zn2) 2.75 2.36 2.69 2.46 2.89 0.73", "O 133 (In3Zn) 2.77 -1.65 -1.58 -1.51 -1.69 0.44", "O 118 (InZn2) 2.78 4.10 3.53 3.21 3.77 0.42", "O 135 (In3) 2.79 4.92 5.12 4.72 5.42 0.51", "In 17 (5 O) 2.92 -192 -230 -228 -243 0.48", "O 123 (In2Zn2) 2.92 3.20 3.59 3.43 3.76 0.21", "In 3 (5 O) 2.97 106 125 123 133 0.14", "O 164 (In3Zn) 3.00 1.78 2.25 2.15 2.45 0.30", "O 91 (In2Zn2) 3.07 2.24 3.14 2.93 3.35 0.54", "In 36 (5 O) 3.42 -320 -334 -332 -356 0.66", "O 139 (In3Zn) 3.43 1.91 1.82 1.71 1.95 0.63", "O 160 (In4Zn) 3.44 3.17 3.25 3.12 3.40 0.34", "O 88 (In3Zn) 3.52 -1.33 1.54 1.43 -1.69 0.96", "O 79 (In2Ga) 3.52 2.92 4.24 3.92 4.48 0.38", "Ga 42 (4 O, was 5 O) 3.77 -22.7 -22.4 -22.4 -23.6 0.70", "Zn 59 (5 O) 3.78 11.1 10.2 10.4 10.6 0.53", "In 27 (5 O) 3.80 169 -158 -156 -165 0.97", "O 109 (In3Zn) 3.81 -2.77 -2.36 -2.23 -2.51 0.76", "Zn 50 (5 O) 3.91 9.6 12.1 12.5 12.4 0.41", "O 146 (GaZn2) 3.95 3.15 3.10 2.98 3.20 0.70"]}, "run_times": ["r²SCAN ground state, with core levels and field gradients, in VASP, 2 runs (168 to 170 atoms): 562 to 766 s each on 16 vCPUs (AMD EPYC, Intel Xeon).", "LAK ground state, with core levels and field gradients, in VASP (170 atoms): 793 s on 16 vCPUs (AMD EPYC).", "HSE06 ground state, with core levels and field gradients, in VASP (170 atoms): 3,902 s on 16 vCPUs (AMD EPYC)."]}